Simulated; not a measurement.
{"material": "amorphous SiO₂/largely crystalline HfO₂ with an oxide layer of Tb, at 10.9×10¹⁴ cations/cm²", "family": "thinner and thicker dipole layers between amorphous silica and largely crystalline hafnia", "design": {"dopant": "Tb", "codopant": null, "share": 50, "cations": 12}, "added_cations_1e14_per_cm2": {"Tb": 10.88}, "method": "Learned potentials made this structure. NEP89 quenched the two films, and PET-MAD relaxed them, and then, with every mass set to 25 u, melted the middle of the stack at 5000 K, held it at 3200 K for 4.5 ps, cooled it to 1400 K in 9 ps and then to 100 K, and relaxed it. r²SCAN in our DFT code at 500 eV (PAW, Γ point, dipole correction) then relaxed it for up to 12 steps, towards 0.12 eV/Å. Atoms tagged 0 stayed where the potentials put them, and those tagged 2 moved as one body. The undoped stacks' and crystalline oxides' values were calculated beforehand in our DFT code, with the same PAW files. A threshold shift is the vacuum step of a blank, which is the same stack with a layer of HfO₂, less this stack's. The learned potential is poor for open 4f shells, so it melted Y in place of Tb, and only the DFT relaxation tells the two apart. There Tb is trivalent, with its 4f electrons held in the core, so their levels are left out of the gap. The blank's layer has as many cations as this one. What HSE06 adds to the blank is taken from a blank with eight. No cell was tested for whether bonds still join the silica to the hafnia.", "check_against_measurements": "At this dose the method failed its check. With La, Al and Y, mean shifts from the blank were 0.37 V off, where predicting no shift gives 0.29, though the three came out in the measured order. From the stack with no layer, which wasn't the check's zero, they were 0.20 V off. The measured values were interpolated or scaled from other doses, and the other elements and quantities are unchecked at this one. No measured shift was compared for Tb.", "limits": "There is no silicon channel, gate metal or fixed charge, and the layer was put at the interface by hand. The potentials have no explicit long-range electrostatics. PET-MAD's energies favour large dipoles more than r²SCAN's do, so it probably exaggerates differences between layers. The slab's free faces can set its gap. The melt's height is fixed by an assumed volume for each oxide, which the added thickness mostly repeats.", "note": "This is one small glass. Its step scatters from glass to glass by 0.6 to 1.2 V, depending on the layer, so only the mean of many is a prediction. A state's shares are as our DFT code divides it among the atoms, and another division would give other shares.", "caution": "Some of these results are doubtful; see the notes after them.", "zero_of_the_shifts": "The blank only adds HfO₂ to HfO₂, which should shift nothing, yet its vacuum step lies 0.41 ± 0.05 V from that of the stack with no layer, for an unknown cause. So the zero of these shifts is unsure by about that much, and those from the blank were mostly more negative than the measured ones.", "threshold_shift_of_all_cells_V": {"mean": -0.633, "standard_error": 0.089, "cells": 128, "mean_from_the_stack_with_no_layer": -0.223}, "r2SCAN": {"vacuum_step_hafnia_less_silica_eV": -2.808, "slab_gap_eV": 3.456, "highest_filled_state_shares": {"O": 0.95, "Si": 0.03, "Hf": 0.0, "Tb": 0.02}, "lowest_empty_state_shares": {"O": 0.39, "Si": 0.0, "Hf": 0.61, "Tb": 0.0}, "threshold_shift_V": 1.094, "largest_force_left_eV_per_angstrom": 0.075, "dopants": {"Tb": {"effective_coordination_number": 5.28, "oxygen_bond_angstrom": 2.264, "share_of_its_oxygens_on_Si": 0.47, "share_of_its_oxygens_on_Hf": 0.44}}, "Si_O_Si_bridges": 39, "oxygens_on_one_Si": 18, "O_O_bonds": 0}, "structure_from_the_learned_potentials": {"cell_angstrom": [10.5, 10.5, 31.0], "elements": "O Si Si O O Si Si O O Si O O O O O O Si Si O O O O O Si O O O O O Si O O Si Si Si O O O O O Si O Si O O Si O Si O O O O O O Si Si Si O Si O Si O O O O O Si Si Si O O O O O O O Hf O O Hf Hf O Hf O Hf O O Hf O O O Hf O O Hf O Hf O O Hf O O O O Hf O O O Hf Hf O O O Hf O Hf O Hf O O O Hf O Hf O Hf O O O Hf O O Hf O O Hf O Hf O O O Hf O O O O O Tb O O O O Tb O Tb Tb Tb Tb Tb O O O O Tb Tb O Tb O Tb O Tb O O O", "tags": "011101101001001000001100111100000101100011010011010001100011010011011000122121121211212112122221111211222212211222212111211221121211122122112122111111111111111111111111111111", "positions_angstrom": [[3.617, 1.126, 7.584], [2.704, 1.371, 11.62], [5.101, 8.04, 18.208], [0.156, 4.338, 10.551], [2.63, 7.328, 5.758], [6.815, 4.715, 10.96], [4.902, 0.881, 13.744], [6.095, 4.151, 5.995], [3.759, 8.991, 18.341], [1.507, 3.139, 6.38], [9.418, 0.23, 6.212], [1.774, 8.294, 10.153], [2.141, 4.634, 6.142], [0.182, 6.115, 6.204], [5.999, 3.364, 10.5], [10.441, 2.784, 6.048], [6.279, 2.517, 6.185], [1.749, 6.162, 6.534], [7.219, 9.412, 7.063], [8.988, 1.961, 8.134], [4.486, 9.859, 14.008], [3.477, 4.839, 16.317], [2.459, 2.173, 5.484], [8.832, 9.543, 7.164], [1.894, 5.133, 14.175], [4.705, 8.124, 11.411], [10.213, 9.563, 11.786], [9.192, 6.495, 11.438], [9.32, 8.074, 6.768], [2.61, 7.685, 8.853], [4.846, 8.746, 6.524], [6.202, 2.205, 7.784], [6.778, 5.261, 6.985], [9.174, 0.915, 9.375], [9.443, 6.507, 7.14], [0.007, 1.593, 10.103], [3.943, 1.603, 12.63], [1.699, 2.822, 7.975], [9.465, 6.393, 8.771], [7.808, 2.2, 5.733], [8.477, 5.999, 12.877], [6.062, 6.086, 10.574], [3.26, 8.761, 6.301], [8.279, 7.248, 13.907], [5.09, 1.649, 5.468], [9.194, 1.832, 6.51], [3.025, 1.583, 10.059], [1.218, 9.048, 11.537], [9.324, 9.931, 8.663], [8.23, 4.477, 10.213], [3.969, 6.852, 9.167], [2.619, 8.9, 7.779], [6.53, 4.688, 8.485], [4.748, 1.57, 15.253], [3.057, 5.793, 15.082], [3.077, 2.262, 8.611], [6.088, 8.315, 7.431], [6.265, 6.781, 6.94], [9.483, 5.477, 10.173], [1.598, 2.551, 11.977], [3.602, 1.123, 5.954], [1.619, 8.012, 12.762], [8.343, 5.433, 6.641], [1.749, 6.509, 8.141], [9.66, 2.454, 12.459], [8.048, 0.829, 10.496], [5.746, 3.326, 8.862], [0.144, 2.795, 11.187], [5.21, 7.369, 10.116], [5.972, 8.356, 9.063], [3.092, 10.142, 5.451], [4.138, 3.494, 8.712], [7.77, 6.026, 17.38], [0.361, 7.894, 23.526], [0.41, 9.645, 25.48], [8.616, 2.202, 17.949], [1.776, 9.644, 24.006], [6.98, 0.911, 19.852], [6.851, 9.592, 21.823], [7.025, 2.637, 24.024], [0.023, 7.884, 21.251], [5.614, 0.892, 23.536], [8.022, 2.687, 19.829], [6.213, 8.393, 19.482], [9.616, 4.388, 25.116], [1.374, 10.309, 17.076], [8.469, 9.641, 25.546], [0.148, 4.38, 21.298], [1.432, 4.173, 19.775], [8.136, 4.387, 23.737], [6.408, 6.177, 21.682], [7.025, 6.138, 24.024], [3.212, 9.642, 25.54], [8.47, 6.141, 25.546], [1.776, 2.643, 24.003], [9.002, 7.872, 19.87], [2.68, 6.133, 19.939], [9.524, 10.0, 20.984], [9.582, 2.549, 21.118], [7.028, 9.639, 24.02], [1.485, 9.611, 21.904], [6.617, 4.118, 19.752], [5.655, 2.637, 25.496], [5.609, 4.387, 23.538], [1.775, 6.144, 24.006], [2.891, 7.894, 23.722], [1.911, 6.2, 18.165], [8.139, 7.889, 23.732], [9.615, 7.89, 25.116], [5.534, 4.214, 21.442], [3.741, 7.644, 20.717], [5.61, 7.883, 23.537], [8.469, 2.637, 25.549], [9.617, 0.89, 25.115], [5.656, 6.136, 25.496], [2.912, 9.649, 20.266], [0.359, 4.392, 23.524], [5.534, 0.878, 21.376], [9.072, 2.654, 15.446], [4.301, 9.752, 21.772], [0.412, 2.643, 25.481], [2.918, 2.57, 20.198], [8.581, 9.8, 17.825], [4.358, 4.391, 25.118], [5.654, 9.64, 25.487], [8.686, 4.168, 17.012], [1.497, 6.151, 21.692], [2.893, 0.891, 23.72], [1.548, 2.678, 21.899], [4.358, 7.89, 25.118], [6.877, 2.626, 21.864], [5.921, 8.11, 16.806], [0.333, 0.907, 21.466], [2.889, 4.396, 23.722], [0.411, 6.141, 25.482], [8.006, 9.611, 19.658], [0.364, 0.897, 23.524], [4.359, 0.89, 25.116], [4.748, 6.469, 18.443], [4.125, 0.818, 19.873], [8.142, 0.89, 23.729], [5.501, 8.067, 21.505], [3.212, 2.642, 25.532], [3.212, 6.144, 25.537], [2.365, 7.263, 15.46], [6.788, 3.832, 16.258], [3.871, 4.592, 20.406], [3.009, 1.157, 16.682], [4.355, 2.534, 21.681], [1.334, 8.185, 19.759], [8.474, 10.47, 15.126], [9.486, 5.992, 21.392], [7.045, 1.817, 15.424], [9.684, 5.176, 13.573], [7.864, 6.059, 19.633], [0.375, 6.926, 14.287], [1.669, 4.175, 17.434], [9.936, 0.814, 16.644], [8.1, 8.418, 15.966], [6.498, 1.109, 13.402], [3.074, 2.652, 18.205], [1.321, 2.31, 15.973], [10.198, 8.009, 16.042], [5.632, 5.648, 16.5], [1.426, 8.162, 17.329], [4.501, 6.25, 14.464], [3.797, 8.061, 13.279], [1.619, 0.861, 19.968], [8.613, 0.442, 12.469], [9.173, 4.378, 19.153], [0.292, 3.456, 14.304], [2.217, 10.344, 11.812], [10.405, 4.807, 16.272], [7.208, 5.002, 12.541]]}, "structure_after_r2SCAN": {"cell_angstrom": [10.5, 10.5, 31.0], "elements": "O Si Si O O Si Si O O Si O O O O O O Si Si O O O O O Si O O O O O Si O O Si Si Si O O O O O Si O Si O O Si O Si O O O O O O Si Si Si O Si O Si O O O O O Si Si Si O O O O O O O Hf O O Hf Hf O Hf O Hf O O Hf O O O Hf O O Hf O Hf O O Hf O O O O Hf O O O Hf Hf O O O Hf O Hf O Hf O O O Hf O Hf O Hf O O O Hf O O Hf O O Hf O Hf O O O Hf O O O O O Tb O O O O Tb O Tb Tb Tb Tb Tb O O O O Tb Tb O Tb O Tb O Tb O O O", "tags": "011101101001001000001100111100000101100011010011010001100011010011011000122121121211212112122221111211222212211222212111211221121211122122112122111111111111111111111111111111", "positions_angstrom": [[3.617, 1.126, 7.584], [2.832, 1.352, 11.574], [5.643, 8.008, 17.906], [0.215, 4.27, 10.421], [2.63, 7.328, 5.758], [6.848, 4.724, 10.928], [5.061, 1.04, 13.703], [6.095, 4.151, 5.995], [4.365, 9.016, 18.058], [1.507, 3.139, 6.38], [9.418, 0.23, 6.212], [1.817, 8.318, 10.139], [2.141, 4.634, 6.142], [0.182, 6.115, 6.204], [6.015, 3.375, 10.497], [10.441, 2.784, 6.048], [6.279, 2.517, 6.185], [1.749, 6.162, 6.534], [7.219, 9.412, 7.063], [8.988, 1.961, 8.134], [4.324, 10.208, 14.312], [3.962, 4.822, 15.953], [2.459, 2.173, 5.484], [8.832, 9.543, 7.164], [2.31, 5.066, 13.848], [4.752, 8.214, 11.398], [10.338, 9.537, 11.753], [9.338, 6.425, 11.404], [9.32, 8.074, 6.768], [2.61, 7.685, 8.853], [4.846, 8.746, 6.524], [6.202, 2.205, 7.784], [6.778, 5.261, 6.985], [9.192, 0.907, 9.342], [9.443, 6.507, 7.14], [0.094, 1.504, 10.013], [4.105, 1.65, 12.523], [1.699, 2.822, 7.975], [9.465, 6.393, 8.771], [7.808, 2.2, 5.733], [8.642, 5.874, 12.816], [6.08, 6.108, 10.602], [3.26, 8.761, 6.301], [8.45, 7.102, 13.866], [5.09, 1.649, 5.468], [9.194, 1.832, 6.51], [3.09, 1.497, 10.012], [1.337, 9.048, 11.525], [9.324, 9.931, 8.663], [8.26, 4.47, 10.176], [3.969, 6.852, 9.167], [2.619, 8.9, 7.779], [6.53, 4.688, 8.485], [5.134, 1.957, 15.058], [3.465, 5.763, 14.736], [3.077, 2.262, 8.611], [6.088, 8.315, 7.431], [6.265, 6.781, 6.94], [9.54, 5.429, 10.112], [1.701, 2.527, 11.867], [3.602, 1.123, 5.954], [1.78, 8.012, 12.718], [8.343, 5.433, 6.641], [1.749, 6.509, 8.141], [9.784, 2.406, 12.334], [8.074, 0.869, 10.462], [5.746, 3.326, 8.862], [0.225, 2.736, 11.048], [5.21, 7.382, 10.12], [5.972, 8.356, 9.063], [3.092, 10.142, 5.451], [4.138, 3.494, 8.712], [8.279, 6.045, 17.063], [1.078, 7.846, 23.164], [1.127, 9.597, 25.118], [8.993, 2.184, 17.554], [2.493, 9.595, 23.644], [7.688, 0.865, 19.568], [7.552, 9.509, 21.462], [7.742, 2.588, 23.662], [0.722, 7.832, 20.905], [6.33, 0.843, 23.174], [8.676, 2.669, 19.477], [6.846, 8.301, 19.12], [10.334, 4.339, 24.754], [1.764, 10.218, 16.803], [9.186, 9.593, 25.184], [0.883, 4.342, 20.977], [2.11, 4.118, 19.431], [8.853, 4.338, 23.375], [7.105, 6.13, 21.332], [7.742, 6.089, 23.662], [3.928, 9.593, 25.178], [9.188, 6.092, 25.184], [2.493, 2.594, 23.641], [9.734, 7.834, 19.482], [3.384, 6.088, 19.518], [10.217, 9.93, 20.678], [10.301, 2.51, 20.703], [7.745, 9.59, 23.658], [2.182, 9.574, 21.566], [7.27, 4.081, 19.401], [6.372, 2.588, 25.134], [6.326, 4.338, 23.176], [2.492, 6.095, 23.644], [3.608, 7.845, 23.36], [2.436, 6.127, 17.845], [8.856, 7.84, 23.37], [10.332, 7.841, 24.754], [6.204, 4.178, 21.083], [4.402, 7.595, 20.404], [6.328, 7.834, 23.175], [9.186, 2.588, 25.187], [10.334, 0.842, 24.753], [6.372, 6.087, 25.134], [3.592, 9.617, 19.944], [1.076, 4.344, 23.162], [6.217, 0.847, 21.026], [9.5, 2.625, 15.156], [5.008, 9.71, 21.429], [1.129, 2.594, 25.119], [3.606, 2.531, 19.818], [9.093, 9.794, 17.548], [5.075, 4.342, 24.756], [6.371, 9.591, 25.125], [9.183, 4.186, 16.63], [2.215, 6.086, 21.351], [3.61, 0.843, 23.358], [2.259, 2.619, 21.549], [5.075, 7.841, 24.756], [7.581, 2.61, 21.517], [6.352, 8.079, 16.46], [1.012, 0.866, 21.105], [3.606, 4.347, 23.36], [1.128, 6.092, 25.12], [8.649, 9.541, 19.399], [1.081, 0.848, 23.162], [5.076, 0.841, 24.754], [5.208, 6.454, 18.113], [4.821, 0.789, 19.539], [8.859, 0.841, 23.367], [6.162, 8.004, 21.153], [3.929, 2.594, 25.17], [3.929, 6.096, 25.175], [2.713, 7.19, 15.195], [7.293, 3.913, 15.871], [4.549, 4.533, 20.037], [3.439, 0.993, 16.313], [5.054, 2.497, 21.332], [2.027, 8.129, 19.446], [8.818, 10.471, 14.852], [10.192, 5.932, 21.017], [7.415, 1.834, 15.263], [9.857, 5.021, 13.453], [8.533, 6.03, 19.273], [0.656, 6.717, 14.144], [2.192, 4.086, 17.09], [10.365, 0.775, 16.302], [8.487, 8.41, 15.715], [6.633, 0.895, 13.312], [3.64, 2.555, 17.837], [1.74, 2.218, 15.675], [10.556, 7.913, 15.832], [6.088, 5.685, 16.054], [1.78, 8.088, 17.077], [4.853, 6.37, 14.132], [3.906, 8.312, 13.313], [2.298, 0.803, 19.619], [8.75, 0.394, 12.397], [9.805, 4.323, 18.707], [0.71, 3.361, 13.985], [2.358, 10.332, 11.872], [10.921, 4.819, 15.908], [7.32, 4.952, 12.501]]}, "notes_on_the_results": {"known_limit": "Where our DFT code holds a lanthanide's 4f shell in the core, it uses pslibrary's PAW files with an added f projector. That projector was set by agreement with VASP, so a repeat in VASP isn't wholly independent. "}, "run_times": ["melt and quench of 2 cells with the learned potential PET-MAD, 64 runs (174 atoms): 2,714 to 5,619 s each on 4 vCPUs (AMD EPYC, Intel Xeon).", "r²SCAN relaxation in our DFT code, 128 runs (174 atoms): 144 to 793 s each on 16 vCPUs (AMD EPYC, Intel Xeon).", "HSE06 single point in our DFT code, 4 runs (174 atoms): 538 to 1,112 s each on 16 vCPUs (AMD EPYC, Intel Xeon)."]}